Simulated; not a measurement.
{"formula": "BaInCr2O8", "space_group": "P-3", "property": "electric field gradients and quadrupole couplings", "method": {"name": "r²SCAN+U (U = 1 eV on Cr)", "program": "dft", "known_error": "In our tests on 74 crystals, none a known magnet or with a U, 83 quadrupole couplings lay typically 10% from the measured ones, but small ones can be far off, and in four salts with nearly degenerate d orbitals Fe's Mössbauer splittings were mostly 1.6 to 3 times too large."}, "notes": ["The gradients are for atoms at rest. Vzz is the tensor's principal value of largest size. A coupling is the size of eQVzz/h, for the isotope's tabulated quadrupole moment Q (Stone, IAEA, INDC(NDS)-0833, 2021). A site's number counts its element's sites in the structure's order.", "Spin–orbit coupling is left out, which can move the gradients at and beside In. In our tests it moved some heavy elements' by next to nothing, and Bi's in Bi₂Se₃ by over half.", "The remaining notes are on the crystal's structure and ground state.", "r²SCAN+U can choose the wrong magnetic order, or give one to a crystal that really has none."], "caution": "Some of these results are doubtful; see the notes after them.", "structure": {"cell": {"a": 5.291, "c": 7.578}, "sites": [["Ba", "1a", 0, 0, 0], ["In", "1b", 0, 0, 0.5], ["Cr", "2d", "1/3", "2/3", 0.2524], ["O", "2d", "1/3", "2/3", 0.037], ["O", "6g", 0.0699, 0.3371, 0.318]], "relaxed_in": "r²SCAN+U (U = 1 eV on Cr)", "starting_structure": "a calculated one from the Alexandria database"}, "values": {"sites": {"Ba": {"Vzz_1e21_V_per_m2": -8.27, "asymmetry": 0.3, "isotope": "137Ba", "quadrupole_coupling_size_MHz": 47.2, "highest_NQR_line_MHz": 24.0}, "In": {"Vzz_1e21_V_per_m2": -5.51, "asymmetry": 0.27, "Vzz_axis": "at 46° to its shortest bond (to O)", "isotope": "115In", "quadrupole_coupling_size_MHz": 103, "highest_NQR_line_MHz": 17.0}, "Cr": {"Vzz_1e21_V_per_m2": 5.11, "asymmetry": 0.26, "isotope": "53Cr", "quadrupole_coupling_size_MHz": 18.5, "highest_NQR_line_MHz": 9.37}, "O1": {"Vzz_1e21_V_per_m2": 2.97, "asymmetry": 0.68, "isotope": "17O", "quadrupole_coupling_size_MHz": 1.84, "highest_NQR_line_MHz": 0.513}, "O2": {"Vzz_1e21_V_per_m2": 5.42, "asymmetry": 0.41, "isotope": "17O", "quadrupole_coupling_size_MHz": 3.36, "highest_NQR_line_MHz": 0.976}}}, "ground_state": {"method": "r²SCAN+U", "program": "dft", "energy_above_hull_meV_per_atom": 86, "magnetic_order": "ferromagnetic"}, "notes_on_the_results": {"notes": ["By Löwdin's projections, In's p orbital along the axis of Vzz holds 0.42 electrons, and the two across it 0.36 each on average. These counts move charge from anions to cations, so they compare only between sites with like neighbours, and to about 0.03 electron. In our tests an imbalance of under 0.2 electron followed the gradient poorly.", "At Ba, Cr, O1 and O2, a coarser mesh of k-points may change the gradient by up to a quarter, or by 0.04 × 10²¹ V/m² where it is small.", "The gradients are those of the magnetic state, whose order, uneven filling of the orbitals or slight distortion can give a site a gradient or an asymmetry that the structure's symmetry forbids. Where it makes a site's atoms differ, the largest is given. Vzz runs from +5.03 to +5.42 at O2. An NQR line leaves out the hyperfine field of that order, which would split it.", "The remaining notes are on the crystal's structure and ground state.", "In its magnetic order, a distortion strains the crystal by up to 0.9% and shifts atoms by up to 0.09 Å, which is averaged out in the structure that is given.", "The electrons with a U may settle in several states, and this is the lowest that a search found in this cell.", "The ground state's Fermi level lies about 0.3 eV above a gap of about 2.4 eV, with 1 electron between them for every 12 atoms.", "The crystal comes out as a metal with its U, which suits insulators: a U favours moments, and an order of charges or orbitals that would open a gap can be missed."]}, "run_times": {"this_property": ["r²SCAN+U single point with electric field gradients, 2 runs (12 atoms, spin-polarised): 78 s (600 k-points) and 2.2 min (1,092 k-points) on 16 vCPUs (AMD EPYC).", "r²SCAN+U single point (12 atoms, 600 k-points, spin-polarised): 99 s on 16 vCPUs (AMD EPYC).", "Together these used 83 vCPU-minutes."]}}